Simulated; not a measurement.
{"step": "SiH3Cl* → SiH3* + Cl*", "covered_by": "Cl*, 11 in the cell, or 9.5 a nm²", "face": "NiSi₂(111)", "about": "Part of a network of reactions for the thermal atomic layer deposition of NiSi2 on itself. The slab was cut from the crystal at rev-vdW-DF2's lattice (a = 5.437 Å), and is 10.9 Å thick, with its lowest 50% of atoms held and Si outermost. In rev-vdW-DF2 it had the lowest surface energy of 18 endings of 9 low-index faces that aren't polar, each in its smallest cell, at chemical potentials midway between those of the film's equilibria with its two neighbouring solids. In rev-vdW-DF2's tests of this slab with Cl, CO and an adatom, a finer k-mesh than the energies' moved an energy of adsorption by up to 0.02 eV (2.5%), a wider cell (where the site was the same) by 0.009 eV (1.1%), and more held layers by 0.01 eV (1.2%), where the percentages are of those energies' mean size.", "method": "Plane-wave PAW DFT in our DFT code. rev-vdW-DF2 made the structures and vibrations, from starts that learned potentials proposed, and r²SCAN+rVV10, optB88-vdW and RPBE are single points on those structures. optB88-vdW is close kin to rev-vdW-DF2, so their agreement shows little. RPBE has no dispersion, so it binds large fragments too weakly, to the slab and to each other. A star marks what is adsorbed. Energies are electronic, with no zero-point energy unless they say so. PET-MAD ran with D3 dispersion. The slab is Ni36Si72, with its lowest 54 atoms held, in a cell of 1.15 nm² by 30 Å, with a dipole correction. Its k-mesh is 2×2 shifted for structures and 3×3 shifted for energies, which are extrapolated from a Gaussian smearing of 0.2 eV. Each energy had a search for lower electronic states. rev-vdW-DF2's also tested for a magnet, and the other methods have spin only where it found one. In a bond or a structure the slab's atoms are marked (s) and the layer's (l), and z is from the slab's highest atom under the layer alone. Atoms count as bonded within 1.22 times the sum of their covalent radii plus 0.1 Å, and hollows of different stacking aren't told apart. Wavenumbers are with the slab held still, so by the reduced mass the stretch of a bond to one of its atoms is too low, by up to about half where that atom is much the lighter. The layer is held still too, so the stretch of a heavy atom's bond to one of its light atoms can be several times too low. The layer's copies are spectators, and whatever the equation names is added to them. Every structure has that same count, which stay whole on the slab but are arranged anew, and its energy is taken against the layer alone, as its own search arranged it, which needn't be the lowest way. What is added can squeeze the spectators into the rest of a small cell, which can cost more than on a wide face at this coverage. Only a metal atom that is added, bare or in a complex, may bond to spectators, and not if one of its ligands is their like. Any other bond to one counts as another species, and so as another step. Whether such a layer would form, or last at a process's temperature, isn't tested here. Each reactant and product is at its lowest found, in a cell of its own with the whole layer. But SiH3Cl* was sought by landing the free molecule, so a lower form may lie behind a barrier. A path may pass through such a form, and the values still count from the given one.", "the_layer_alone_in_rev-vdW-DF2": {"copies_by_their_bonds": {"Cl to 1 Si": 9, "Cl to 1 Ni and 1 Si": 2}, "it_rebuilds_the_face": "It moves atoms of the slab by up to about 1.1 Å."}, "search": "The learned potential PET-MAD began 18 scans and 40 guesses with the bonds half made, tried tops in 112 further arrangements of the spectators, and refined the lowest. DFT tried 2 of its lowest paths, and a lower one may exist. Moves between sites, of the spectators too, are taken to be faster than the step.", "known_errors": ["Against 15 barriers of small molecules on Ru, Rh, Ir and NiAl, derived from measurements (three are those of functionals that match molecular beams, one of them RPBE), the mean absolute error was 0.41 eV (46% of the mean size) in rev-vdW-DF2, 0.50 (55%) in r²SCAN+rVV10, 0.35 (39%) in optB88-vdW and 0.16 (18%) in RPBE. On average rev-vdW-DF2 put the 7 from the gas 0.56 eV (77%) too low, the 5 splittings on the surface 0.29 eV (31%) too low and the 3 recombinations 0.28 eV (22%) too high. In rev-vdW-DF2, 29 differences between them of over 0.2 eV (0.87 on average) were 58% off, and 86% had the right sign. So rev-vdW-DF2 missed our pass mark (0.2 eV and 25%, with differences under 50% off and 85% right in sign). RPBE met it. Trends between faces are barely tested. No measured case had a halogen, a precursor or a large ligand, or was on Mo or a silicide.", "That check is of clean faces. Among spectators only two values were checked, water's binding among O on Ru and CO's barrier to burning among O on Rh (with 0.44 of a layer, against the measured 0.5), and the mean absolute error was 0.18 eV (20% of the mean size) in rev-vdW-DF2, 0.33 (37%) in r²SCAN+rVV10, 0.18 (21%) in optB88-vdW and 0.27 (30%) in RPBE. These are too few for a pass.", "A lower arrangement may exist. A fragment that is no step's reactant has seldom had such a start.", "Of 161 random states and tops on covered faces, a search twice as long from another seed found one lower by over 0.1 eV for 29 (18%), by 1.12 eV at most, and only a higher one for 25. It found one for 1 of the 2 that had none.", "In 14 random cases with no spin in the narrower cells, VASP's r²SCAN+rVV10 gave the saddles' heights over their two ends within 0.008 eV of this program's on average (1.0% of their mean size), and 0.04 eV at worst."], "outcome": "The top is a saddle that was converged on DFT's forces, with a negative curvature along its mode. DFT relaxations from its two sides gave the structures before and after it. Those could stop at 0.05 eV/Å, so either may be a shelf and no true minimum.", "top_above_the_reactants_eV": {"covered": {"r²SCAN+rVV10": 3.34, "optB88-vdW": 2.99, "RPBE": 4.2}, "clean": {"rev-vdW-DF2": 0.55, "r²SCAN+rVV10": 0.61, "optB88-vdW": 0.62, "RPBE": 0.76}}, "top_above_the_free_molecule_eV": {"covered": {"r²SCAN+rVV10": 3.09, "optB88-vdW": 2.65, "RPBE": 4.33, "signs": "agree"}, "clean": {"rev-vdW-DF2": 0.26, "r²SCAN+rVV10": 0.31, "optB88-vdW": 0.25, "RPBE": 0.91}}, "top_above_the_products_eV": {"covered": {"r²SCAN+rVV10": 2.02, "optB88-vdW": 1.79, "RPBE": 1.59}, "clean": {"rev-vdW-DF2": 1.44, "r²SCAN+rVV10": 1.68, "optB88-vdW": 1.5, "RPBE": 1.53}}, "reaction_energy_eV": {"covered": {"rev-vdW-DF2": 1.19, "r²SCAN+rVV10": 1.32, "optB88-vdW": 1.21, "RPBE": 2.61, "range": "1.42 eV, 90% of their mean size (0.13 eV without RPBE)", "signs": "agree"}, "clean": {"rev-vdW-DF2": -0.89, "r²SCAN+rVV10": -1.07, "optB88-vdW": -0.88, "RPBE": -0.76}}, "rise_of_the_top_from_the_clean_face_eV": {"r²SCAN+rVV10": 2.77, "optB88-vdW": 2.39, "RPBE": 3.42, "signs": "agree"}, "rates": {"about": "By transition-state theory, at kT/h over the highest in free energy of the top and the two sides, with no tunnelling, diffusion or count of equivalent paths. Where two fragments meet, a constant is per site, and is to be multiplied by both coverages. The adsorbate's atoms vibrate harmonically on a rigid slab, with imaginary modes and those under 50 cm⁻¹ raised to that, which understates the entropy of what is loosely bound. They leave out the layer's own vibrations and the entropy of its arrangements.", "°C": [200, 300, 400], "forward": {"rev-vdW-DF2_zero_point_change_to_the_top_eV": -0.01, "rev-vdW-DF2_prefactor_over_the_top_at_300_°C_per_s": "4.1e+10", "log10_rate_constant_per_s": {"rev-vdW-DF2": [-20.8, -15.3, -11.5], "r²SCAN+rVV10": [-24.8, -18.6, -14.3], "optB88-vdW": [-21.2, -15.6, -11.7], "RPBE": [-34.0, -26.3, -20.8], "range": [13.2, 11.0, 9.3], "range_without_RPBE": [4.0, 3.3, 2.8]}}, "backward": {"rev-vdW-DF2_zero_point_change_to_the_top_eV": -0.02, "rev-vdW-DF2_prefactor_over_the_top_at_300_°C_per_s": "1.1e+13", "log10_rate_constant_per_s": {"rev-vdW-DF2": [-5.6, -2.3, 0.0], "r²SCAN+rVV10": [-8.2, -4.5, -1.9], "optB88-vdW": [-5.8, -2.5, -0.1], "RPBE": [-3.7, -0.7, 1.3], "range": [4.5, 3.8, 3.2], "range_without_RPBE": [2.6, 2.2, 1.9]}}, "from_the_gas": {"about": "Of an ideal gas that is trapped at every collision, and then either leaves or takes this step, on 15 sites a nm². It assumes a free way to where the path begins, which may be a ready hole in the layer, so the real chance may be orders of magnitude lower.", "collisions_per_site_and_s_at_10_Pa": [9900.0, 9000.0, 8300.0], "log10_chance_per_collision_if_the_way_in_is_free": {"rev-vdW-DF2": [-33.3, -28.1, -24.4], "r²SCAN+rVV10": [-37.3, -31.4, -27.2], "optB88-vdW": [-32.7, -27.6, -24.0], "RPBE": [-50.6, -42.3, -36.5], "range": [17.9, 14.7, 12.5], "range_without_RPBE": [4.6, 3.8, 3.2]}}}, "in_rev-vdW-DF2": {"apart": {"SiH3Cl*": "it lies clear of the slab", "Cl*": "Cl to 1 Ni and 1 Si", "SiH3*": "Si to 1 Si"}, "along_the_path": {"before": {"eV_against_the_top_on_the_structures_mesh": -2.69, "parting_Si1–Cl5_Å": 2.07, "bonded": "it lies clear of the slab"}, "top": {"eV_against_the_top_on_the_structures_mesh": 0.0, "parting_Si1–Cl5_Å": 2.38, "bonded": "Cl to 1 Si"}, "after": {"eV_against_the_top_on_the_structures_mesh": -1.16, "parting_Si1–Cl5_Å": 3.65, "bonded": "Si to 1 Si; Cl to 1 Si"}}, "at_the_top": {"bonds_to_the_slab_Å": {"Cl5–Si(s)": [2.33]}, "own_bonds_Å": {"Si1–H2": 1.49, "Si1–H3": 1.49, "Si1–H4": 1.49, "Si1–Cl5": 2.38}, "bader_charge_e": -0.12, "bader_charges_e": {"Si1": 2.41, "H2": -0.61, "H3": -0.63, "H4": -0.63, "Cl5": -0.66}, "work_function_eV": {"the_layer_alone": 5.68, "with_it": 5.13}, "wavenumbers_cm-1": "216i 98 110 156 180 208 311 476 568 850 875 944 2147 2168 2193", "to_the_nearest_spectators_Å": ["H2–Cl(l) 2.71", "H2–Cl(l) 2.94", "Si1–Cl(l) 3.05"], "structure_Å": "Si1 0.00 0.00 2.90; H2 1.44 -0.25 2.65; H3 -0.39 -0.76 4.12; H4 -0.33 1.44 3.06; Cl5 -2.11 -0.69 2.03; Si(s) -2.29 -1.53 -0.13; Cl(l) 2.73 -1.63 0.71; Cl(l) 3.54 1.40 1.41; Cl(l) 0.34 -2.90 1.99"}}, "notes": ["The two faces' tops are bound in unlike ways, so their difference includes a change of path.", "In RPBE the reactant lies above the free molecule at this structure, so barriers and rates from that state mean little there."], "notes_on_the_results": {"doubts": ["SiH3Cl*, with the layer, moves an atom of the slab by about 1.06 Å, so it doesn't simply lie on the face as that was cut.", "Cl*, with the layer, moves an atom of the slab by about 1.11 Å, so it doesn't simply lie on the face as that was cut.", "SiH3*, with the layer, moves an atom of the slab by about 1.11 Å, so it doesn't simply lie on the face as that was cut.", "The top, with the layer, moves an atom of the slab by about 1.19 Å, so it doesn't simply lie on the face as that was cut."]}, "run_times": ["a search for a fragment's layers with the learned potential PET-MAD (126 atoms): 3,204 s on 16 vCPUs (AMD EPYC).", "anneals by molecular dynamics, and relaxations with a learned potential, and not DFT (119 atoms): 71 s on one shared H100.", "relaxations with a learned potential, and not DFT (119 atoms): 1 s on one shared H100.", "rev-vdW-DF2 relaxation of a slab in our DFT code, 5 runs (119 atoms): 93 to 132 s each on 16 vCPUs (AMD EPYC).", "rev-vdW-DF2 single point on a slab in our DFT code, with a search for lower electronic states, 4 runs (119 to 124 atoms): 76 to 462 s each on 16 vCPUs (AMD EPYC, Intel Xeon).", "a search for a fragment's poses with the learned potential PET-MAD (113 atoms): 447 s on 16 vCPUs (AMD EPYC).", "a search for a step's saddles with the learned potential PET-MAD, 2 runs (113 to 124 atoms): 1,558 to 4,222 s each on 16 vCPUs (AMD EPYC).", "a search for a fragment's poses among spectators with the learned potential PET-MAD (124 atoms): 602 s on 16 vCPUs (Intel Xeon).", "rev-vdW-DF2 search for a saddle and its ends in our DFT code, with the learned potential PET-MAD choosing the steps (124 atoms): 2,992 s on 16 vCPUs (AMD EPYC).", "r²SCAN+rVV10 single point on a slab in our DFT code, with a search for lower electronic states, 2 runs (119 to 124 atoms): 171 to 258 s each on 16 vCPUs (AMD EPYC).", "optB88-vdW single point on a slab in our DFT code, with a search for lower electronic states, 2 runs (119 to 124 atoms): 57 to 74 s each on 16 vCPUs (AMD EPYC).", "RPBE single point on a slab in our DFT code, with a search for lower electronic states, 2 runs (119 to 124 atoms): 49 to 58 s each on 16 vCPUs (AMD EPYC).", "rev-vdW-DF2 force constants of an adsorbate by finite differences in our DFT code (124 atoms): 792 s on 16 vCPUs (Intel Xeon)."]}